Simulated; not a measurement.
{"formula": "Cr5S6", "space_group": "P-31c", "property": "surface energy and work function", "of": {"face": "(1 0 -1 0)", "termination": "Cr3S4, with Cr4S4 at 1.74 Å beneath it as cut"}, "method": {"name": "r²SCAN on a slab", "program": "dft", "known_error": "In our r²SCAN tests on four faces of Fe and Ni, work functions were 0.25 to 1.0 eV too low, and Fe's mean surface energy matched measurement; other magnets' are untested."}, "notes": ["The slab was started in the crystal's magnetic order, and no other was tried at the face.", "The surface stress is rough: in our test on one face of a metal, it went from 0.8 to 1.9 N/m with the mesh and the thickness.", "The moments are sizes, for each element's outermost atoms, however deep those lie. Each is within a sphere whose radius is about 0.4 of its atom's shortest bond, so a change in that bond at the face changes the value by that alone.", "The cut breaks 17.1 Cr–S (2.43 to 2.48 Å) bonds per nm², for the two new faces together.", "The slab is bare and stoichiometric. A learned potential (PET-OMat) chose its cut and starting positions, from which r²SCAN relaxed it. A reconstruction may have been missed, and no other thickness was tried.", "The remaining notes are on the crystal's structure and ground state.", "Without a U, r²SCAN can turn an insulating sulfide or selenide with moments into a metal, as r²SCAN did GaV₄S₈ in our tests, though most such metals had no gap in HSE06 either.", "r²SCAN can give a metal moments that are too large, or that the real one lacks, and can choose the wrong order.", "r²SCAN's large moments on Cr made several metals' volumes over 5% too large in our tests."], "caution": "The crystal's structure or ground state is in some doubt; see the notes after the results.", "values": {"surface_energy_J_per_m2": 0.78, "work_function_eV": 4.72, "tensile_surface_stress_averaged_over_directions_N_per_m": 0.2, "outer_atoms_move_out_from_slab_middle_A": {"S": {"least": -0.07, "greatest": 0.04}, "Cr": {"least": -0.47, "greatest": -0.3}}, "moment_within_spheres_of_topmost_atoms_μB": {"Cr": 3.14}, "their_moment_within_spheres_in_the_crystal_μB": {"Cr": {"least": 2.92, "greatest": 3.23}}}, "structure": {"cell": {"a": 6.026, "c": 11.624}, "sites": [["Cr", "2a", 0, 0, 0.25], ["Cr", "2b", 0, 0, 0], ["Cr", "2c", "1/3", "2/3", 0.25], ["Cr", "4f", "1/3", "2/3", -0.0075], ["S", "12i", 0.0093, 0.3382, 0.1195]], "relaxed_in": "r²SCAN", "starting_structure": "a measured one from the Crystallography Open Database", "slab": {"atoms": 44, "thickness_A": 10.4, "surface_cell": {"a": 6.03, "b": 11.62, "gamma": 90.0}}}, "ground_state": {"method": "r²SCAN", "program": "dft", "energy_above_hull_meV_per_atom": 0, "magnetic_order": "ferrimagnetic"}, "notes_on_the_results": {"notes": ["The remaining notes are on the crystal's structure and ground state.", "The Cr ions lie on a symmetry axis and, by a rough count from the net moment, may have their d level partly filled, and no run started from a Jahn–Teller distortion that alternates from ion to ion. So r²SCAN could have missed a gap that needs such a distortion, or an order of the orbitals or charges."]}, "run_times": {"this_property": ["The learned potential PET-OMat, first guess at the structure, which DFT may not use (22 atoms): 8 s on 4 vCPUs (Intel Xeon).", "The learned potential PET-OMat, screening and relaxations of candidate slabs, 4 runs: from 44 s (at most 96 atoms, 1 face) to 3.8 min (at most 96 atoms, 11 faces) on 16 vCPUs, summing to 6.6 min.", "r²SCAN relaxation in a fixed cell, 3 runs (spin-polarised, cell with vacuum): from 1.7 min (44 atoms, 24 k-points, 6 steps) to 3.2 min (110 atoms, 12 k-points, 5 steps) on 16 vCPUs (AMD EPYC), summing to 6.8 min.", "r²SCAN single point, 5 runs (spin-polarised): from 2.0 min (44 atoms, 45 k-points, cell with vacuum) to 5.6 min (110 atoms, 24 k-points, cell with vacuum) on 16 vCPUs, summing to 17 min.", "r²SCAN single point (22 atoms, 744 k-points, spin-polarised): 14 s on one H100 GPU.", "Together these used 8.1 vCPU-hours and 14 s of an H100.", "These runs were for 3 cuts of its faces together."]}}